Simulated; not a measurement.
{"material": "Mg₂Cu on H-terminated diamond(001)", "family": "contacts to diamond", "design": {"semiconductor": "diamond", "face": "(001)", "contact": "Mg2Cu", "termination": "H"}, "name": "Mg₂Cu on H-terminated diamond(001)", "semiconductor": "diamond", "semiconductor_face": "(001)", "contact": "Mg2Cu", "contact_structure": "relaxed from COD 1525235", "contact_space_group": "Fddd", "spin": "none, so any magnetic order is left out", "terminating_element": "H", "segregated_element": null, "method": "Periodic cells of alternating semiconductor and contact, each with two interfaces and its own orientation of the contact, which takes the strain. The learned potential PET-MAD chose each cell's endings and arrangement. Our DFT code then relaxed all but the semiconductor's middle in r²SCAN (PAW, 480 eV). A barrier joins r²SCAN's Fermi level to the bulk's HSE06 band edges through the electrostatic potential in that middle, with spin–orbit coupling in the valence edge. It and the interface energy are means of the cell's two interfaces. The interface energy is against the bulk semiconductor and the strained contact, whose strain energy is the learned potential's, at the chemical potentials given, which are in the middle of any range that is left free, and against the pure element for any added atoms. That with no reservoir has each cell at the potentials that favour it least, of those that the two crystals allow. A relaxation has settled once its forces are under 0.12 eV/Å and the next step promises under 0.03 eV, or once they are under 0.35 eV/Å and two steps have gained under 0.03 eV.", "check_against_measurements": {"summary": "This method failed its comparison with measurements on such contacts. Against published hole barriers of 38 contacts on bare or terminated diamond, it was 0.62 eV off (root mean square), and 0.31 eV too high on average. The difference between two contacts or terminations was 0.66 eV off, which ties with the 0.67 eV of predicting none. Compounds and interface energies are unchecked. That comparison came before terminated faces were made to keep their order, and a rerun of most of those cases was no better. The calculated gap is 5.30 eV, against a measured 5.47 (as quoted by Baumann and Nemanich, Journal of Applied Physics 83, 2072, 1998). So these values are this method's, and aren't known to be a real contact's.", "properties": {}}, "notes": ["with one cell, the barrier is that of the arrangement found, and another search could give a different one", "every interface is clean and at 0 K; the search lets the outer 3 to 4 Å of each crystal mix, which for a reactive metal can take up most or all of the contact, as that may be only 11 Å thick", "the search is short and can miss the lowest arrangement, and the barriers have no image lowering or band bending", "the k-mesh is shifted to leave out the zone's centre, so states at a band's very edge aren't sampled; a negative barrier means that the Fermi level lies in the band, and its size is rough", "VASP supplied the band edges' small steps from the k-mesh to the true extrema, and the spin–orbit shift", "each face has one terminating atom for each of its outer atoms, and the search favoured arrangements that keep that layer on it under the contact"], "caution": "Some of these results are doubtful; see the notes after them.", "electron_barrier_eV": 4.71, "hole_barrier_eV": 0.59, "hse06_band_gap_eV": 5.3, "interface_energy_J_per_m2": 1.16, "interface_energy_with_no_reservoir_J_per_m2": 1.16, "values_are": "means over the cells", "cells_without_a_result": 0, "barrier_standard_error_eV": 0.14, "barrier_standard_error_is": "from the 0.14 eV by which such a contact's cells usually scatter", "chemical_potentials_against_the_elements_eV": {"C": 0.0, "Mg": -0.07, "Cu": -0.15}, "cells": [{"contact_face": "(011)", "contact_strains_percent": [-0.7, -3.7], "area_angstrom2": 50.7, "formula": "C168H16Cu16Mg32", "electron_barrier_eV": 4.71, "hole_barrier_eV": 0.59, "interface_energy_J_per_m2": 1.16, "k_mesh": [6, 4, 1], "largest_force_eV_per_angstrom": 0.27, "relaxation_settled": true, "thickest_mixed_layer_angstrom": 0.0, "contact_atoms": 48, "contact_atoms_over_3.6_angstrom_from_the_semiconductors": 48, "structure_from_the_learned_potential": {"lattice_angstrom": [[5.035, 0.0, 0.0], [0.0, 10.071, 0.0], [-1.414, -1.565, 40.593]], "species": ["Mg", "Mg", "Cu", "Cu", "Mg", "Mg", "Cu", "Cu", "Mg", "Mg", "Mg", "Mg", "H", "H", "H", "H", "H", "H", "H", "H", "C", "C", "C", "C", "C", "C", "C", "C", "C", "C", "C", "C", "C", "C", "C", "C", "C", "C", "C", "C", "C", "C", "C", "C", "C", "C", "C", "C", "C", "C", "C", "C", "C", "C", "C", "C", "C", "C", "C", "C", "C", "C", "C", "C", "C", "C", "C", "C", "C", "C", "C", "C", "C", "C", "C", "C", "C", "C", "C", "C", "C", "C", "C", "C", "C", "C", "C", "C", "C", "C", "C", "C", "C", "C", "C", "C", "C", "C", "C", "C", "C", "C", "C", "C", "C", "C", "C", "C", "C", "C", "C", "C", "C", "C", "C", "C", "C", "C", "C", "C", "C", "C", "C", "C", "C", "C", "C", "C", "C", "C", "C", "C", "C", "C", "C", "C", "C", "C", "C", "C", "C", "C", "C", "C", "C", "C", "C", "C", "C", "C", "C", "C", "C", "C", "C", "C", "C", "C", "C", "C", "C", "C", "C", "C", "C", "C", "C", "C", "C", "C", "C", "C", "C", "C", "C", "C", "C", "C", "C", "C", "C", "C", "C", "C", "C", "C", "C", "C", "H", "H", "H", "H", "H", "H", "H", "H", "Mg", "Mg", "Mg", "Mg", "Cu", "Cu", "Mg", "Mg", "Cu", "Cu", "Mg", "Mg", "Mg", "Mg", "Cu", "Cu", "Mg", "Mg", "Mg", "Mg", "Cu", "Cu", "Mg", "Mg", "Mg", "Mg", "Cu", "Cu", "Mg", "Mg", "Mg", "Mg", "Cu", "Cu", "Mg", "Mg"], "cartesian_positions_angstrom": [[2.072, 7.709, -15.534], [0.727, 2.674, -15.532], [3.262, 3.406, -15.132], [4.57, 8.441, -15.13], [3.272, 0.653, -14.818], [4.56, 5.688, -14.818], [0.799, 7.409, -13.276], [1.998, 2.375, -13.27], [0.78, -0.015, -13.195], [2.016, 5.018, -13.192], [3.297, 8.013, -12.787], [4.529, 2.973, -12.79], [1.241, 6.3, -9.835], [3.793, 6.289, -9.832], [1.243, 3.77, -9.827], [3.796, 8.808, -9.83], [3.802, 1.25, -9.828], [1.251, 1.262, -9.826], [3.779, 3.776, -9.82], [1.243, 8.802, -9.834], [0.811, 3.777, -8.822], [4.232, 1.254, -8.822], [0.815, 6.289, -8.829], [4.232, 6.292, -8.83], [0.814, 1.255, -8.824], [4.231, 8.806, -8.825], [4.228, 3.772, -8.821], [0.812, 8.805, -8.829], [1.171, 2.516, -8.016], [3.873, -0.006, -8.017], [1.167, -0.008, -8.016], [3.873, 2.512, -8.012], [1.17, 7.547, -8.017], [3.875, 7.548, -8.017], [3.87, 5.035, -8.017], [1.17, 5.035, -8.014], [2.521, -0.005, -7.206], [2.523, 7.549, -7.208], [2.518, 5.034, -7.204], [2.522, 2.516, -7.204], [5.037, -0.0, -7.029], [5.038, 5.036, -7.029], [0.005, 2.517, -7.03], [5.041, 7.553, -7.03], [2.527, 6.293, -6.278], [2.522, 1.256, -6.282], [2.518, 3.775, -6.282], [2.522, 8.806, -6.284], [5.039, 6.294, -6.176], [0.0, 3.775, -6.181], [0.006, 8.812, -6.178], [5.038, 1.258, -6.178], [1.278, 1.258, -5.341], [1.28, 6.294, -5.339], [3.764, 3.775, -5.342], [1.28, 8.813, -5.341], [3.766, 8.812, -5.343], [3.768, 6.296, -5.335], [1.273, 3.78, -5.342], [3.764, 1.257, -5.34], [3.764, 7.555, -4.449], [1.272, 7.555, -4.451], [3.763, 2.517, -4.451], [1.273, 5.035, -4.45], [3.764, -0.002, -4.45], [1.271, -0.0, -4.451], [1.272, 2.519, -4.454], [3.763, 5.034, -4.452], [2.518, 7.553, -3.561], [2.518, 0.0, -3.561], [2.518, 2.518, -3.561], [2.518, 5.036, -3.561], [0.0, 7.553, -3.561], [0.0, 0.0, -3.561], [0.0, 2.518, -3.561], [5.036, 5.036, -3.561], [2.518, 8.812, -2.67], [2.518, 1.259, -2.67], [2.518, 3.777, -2.67], [2.518, 6.294, -2.67], [0.0, 8.812, -2.67], [0.0, 1.259, -2.67], [5.036, 3.777, -2.67], [5.036, 6.294, -2.67], [3.777, 6.294, -1.78], [3.777, 8.812, -1.78], [3.777, 1.259, -1.78], [3.777, 3.777, -1.78], [1.259, 6.294, -1.78], [1.259, 8.812, -1.78], [1.259, 1.259, -1.78], [1.259, 3.777, -1.78], [3.777, 7.553, -0.89], [3.777, 10.071, -0.89], [3.777, 2.518, -0.89], [3.777, 5.036, -0.89], [1.259, 7.553, -0.89], [1.259, 10.071, -0.89], [1.259, 2.518, -0.89], [1.259, 5.036, -0.89], [0.0, 5.036, 0.0], [0.0, 7.553, 0.0], [0.0, 0.0, 0.0], [0.0, 2.518, 0.0], [2.518, 5.036, 0.0], [2.518, 7.553, 0.0], [2.518, 0.0, 0.0], [2.518, 2.518, 0.0], [0.0, 6.294, 0.89], [0.0, 8.812, 0.89], [0.0, 1.259, 0.89], [5.036, 3.777, 0.89], [2.518, 6.294, 0.89], [2.518, 8.812, 0.89], [2.518, 1.259, 0.89], [2.518, 3.777, 0.89], [1.259, 3.777, 1.78], [1.259, 6.294, 1.78], [1.259, 8.812, 1.78], [1.259, 1.259, 1.78], [3.777, 3.777, 1.78], [3.777, 6.294, 1.78], [3.777, 8.812, 1.78], [3.777, 1.259, 1.78], [1.259, 5.036, 2.67], [1.259, 7.553, 2.67], [1.259, 0.0, 2.67], [1.259, 2.518, 2.67], [3.777, 5.036, 2.67], [3.777, 7.553, 2.67], [3.777, 0.0, 2.67], [3.777, 2.518, 2.67], [2.518, 2.518, 3.561], [2.518, 5.036, 3.561], [2.518, 7.553, 3.561], [2.518, 0.0, 3.561], [5.036, 2.518, 3.561], [5.036, 5.036, 3.561], [5.036, 7.553, 3.561], [0.0, 0.0, 3.561], [2.524, 6.307, 4.447], [5.035, 3.764, 4.448], [2.515, 3.764, 4.448], [2.518, 8.798, 4.447], [2.521, 1.272, 4.448], [5.036, 6.308, 4.448], [5.042, 8.799, 4.448], [5.043, 1.271, 4.446], [1.258, 3.758, 5.338], [3.779, 8.801, 5.332], [3.774, 3.755, 5.335], [1.264, 8.796, 5.338], [1.263, 1.273, 5.338], [1.262, 6.301, 5.334], [3.78, 6.303, 5.338], [3.783, 1.273, 5.332], [1.268, 5.031, 6.178], [1.257, -0.002, 6.177], [3.781, 5.028, 6.173], [3.779, 0.0, 6.172], [1.26, 2.516, 6.284], [1.255, 7.55, 6.277], [3.779, 2.514, 6.28], [3.774, 7.553, 6.271], [5.032, 0.001, 7.026], [2.525, 5.032, 7.029], [0.004, 5.036, 7.025], [2.519, -0.005, 7.022], [2.521, 2.516, 7.207], [5.037, 2.516, 7.206], [5.031, 7.552, 7.203], [2.517, 7.551, 7.199], [2.524, 3.868, 8.018], [5.038, 3.87, 8.016], [2.519, 1.16, 8.012], [5.038, 6.2, 8.015], [5.036, 1.165, 8.015], [2.52, 6.201, 8.016], [5.03, 8.907, 8.012], [2.519, 8.902, 8.011], [1.261, 5.84, 8.825], [1.257, 9.261, 8.815], [1.264, 4.225, 8.826], [3.778, 0.796, 8.813], [3.78, 4.23, 8.826], [1.261, 0.809, 8.827], [3.78, 5.842, 8.822], [3.773, 9.254, 8.826], [1.257, 6.276, 9.828], [3.788, 3.79, 9.826], [3.784, 1.234, 9.815], [1.253, 8.834, 9.821], [1.261, 1.252, 9.828], [1.262, 3.801, 9.834], [3.777, 6.28, 9.824], [3.78, 8.818, 9.828], [3.095, 2.083, 12.84], [1.916, 7.12, 12.84], [0.59, 0.03, 13.226], [4.419, 5.065, 13.224], [0.563, 2.669, 13.319], [4.449, 7.706, 13.319], [1.863, 4.39, 14.856], [3.145, 9.425, 14.856], [3.17, 6.672, 15.171], [1.838, 1.635, 15.171], [4.34, 2.365, 15.58], [0.665, 7.399, 15.58], [0.609, 10.089, 16.931], [4.398, 5.053, 16.93], [1.884, 5.745, 17.251], [3.121, 0.709, 17.252], [3.159, 8.087, 17.536], [1.845, 3.051, 17.536], [0.642, 7.422, 18.986], [4.363, 2.387, 18.987], [0.625, 4.717, 19.283], [4.381, 9.752, 19.283], [3.14, 5.427, 19.623], [1.865, 0.392, 19.624], [3.14, 8.114, 21.01], [1.866, 3.079, 21.01], [4.381, 3.792, 21.351], [0.624, 8.826, 21.352], [0.641, 6.122, 21.647], [4.364, 1.085, 21.647], [3.158, 5.458, 23.097], [1.848, 0.423, 23.097], [3.126, 2.764, 23.382], [1.88, 7.799, 23.382], [0.61, 3.455, 23.704], [4.394, 8.492, 23.705]]}, "structure_relaxed_in_r2scan": {"lattice_angstrom": [[5.035, 0.0, 0.0], [0.0, 10.071, 0.0], [-1.418, -1.545, 40.658]], "species": ["Mg", "Mg", "Cu", "Cu", "Mg", "Mg", "Cu", "Cu", "Mg", "Mg", "Mg", "Mg", "H", "H", "H", "H", "H", "H", "H", "H", "C", "C", "C", "C", "C", "C", "C", "C", "C", "C", "C", "C", "C", "C", "C", "C", "C", "C", "C", "C", "C", "C", "C", "C", "C", "C", "C", "C", "C", "C", "C", "C", "C", "C", "C", "C", "C", "C", "C", "C", "C", "C", "C", "C", "C", "C", "C", "C", "C", "C", "C", "C", "C", "C", "C", "C", "C", "C", "C", "C", "C", "C", "C", "C", "C", "C", "C", "C", "C", "C", "C", "C", "C", "C", "C", "C", "C", "C", "C", "C", "C", "C", "C", "C", "C", "C", "C", "C", "C", "C", "C", "C", "C", "C", "C", "C", "C", "C", "C", "C", "C", "C", "C", "C", "C", "C", "C", "C", "C", "C", "C", "C", "C", "C", "C", "C", "C", "C", "C", "C", "C", "C", "C", "C", "C", "C", "C", "C", "C", "C", "C", "C", "C", "C", "C", "C", "C", "C", "C", "C", "C", "C", "C", "C", "C", "C", "C", "C", "C", "C", "C", "C", "C", "C", "C", "C", "C", "C", "C", "C", "C", "C", "C", "C", "C", "C", "C", "C", "H", "H", "H", "H", "H", "H", "H", "H", "Mg", "Mg", "Mg", "Mg", "Cu", "Cu", "Mg", "Mg", "Cu", "Cu", "Mg", "Mg", "Mg", "Mg", "Cu", "Cu", "Mg", "Mg", "Mg", "Mg", "Cu", "Cu", "Mg", "Mg", "Mg", "Mg", "Cu", "Cu", "Mg", "Mg", "Mg", "Mg", "Cu", "Cu", "Mg", "Mg"], "cartesian_positions_angstrom": [[2.082, 7.691, -15.547], [0.721, 2.656, -15.544], [3.259, 3.423, -15.15], [4.58, 8.458, -15.15], [3.261, 0.662, -14.842], [4.577, 5.698, -14.843], [0.808, 7.428, -13.299], [1.998, 2.393, -13.297], [0.81, 0.009, -13.193], [1.994, 5.044, -13.195], [3.312, 7.984, -12.778], [4.528, 2.951, -12.775], [1.237, 6.296, -9.842], [3.803, 6.293, -9.841], [1.246, 3.777, -9.84], [3.791, 8.815, -9.837], [3.788, 1.257, -9.839], [1.244, 1.263, -9.836], [3.79, 3.775, -9.843], [1.238, 8.81, -9.842], [0.814, 3.776, -8.834], [4.227, 1.258, -8.835], [0.814, 6.294, -8.833], [4.229, 6.292, -8.831], [0.816, 1.258, -8.829], [4.226, 8.813, -8.829], [4.228, 3.774, -8.837], [0.812, 8.812, -8.834], [1.17, 2.519, -8.02], [3.869, 0.001, -8.02], [1.17, -0.002, -8.021], [3.869, 2.517, -8.026], [1.169, 7.554, -8.022], [3.87, 7.552, -8.023], [3.874, 5.032, -8.023], [1.174, 5.035, -8.026], [2.519, -0.004, -7.212], [2.52, 7.551, -7.214], [2.523, 5.036, -7.217], [2.522, 2.519, -7.215], [5.038, -0.002, -7.029], [5.043, 5.032, -7.033], [0.0, 2.518, -7.032], [5.038, 7.552, -7.029], [2.52, 6.293, -6.286], [2.519, 1.259, -6.289], [2.523, 3.778, -6.288], [2.521, 8.808, -6.284], [5.038, 6.291, -6.18], [0.003, 3.775, -6.178], [0.002, 8.81, -6.176], [5.036, 1.259, -6.181], [1.273, 1.261, -5.343], [1.274, 6.294, -5.342], [3.767, 3.776, -5.341], [1.275, 8.811, -5.338], [3.766, 8.814, -5.338], [3.767, 6.292, -5.342], [1.277, 3.775, -5.343], [3.765, 1.258, -5.343], [3.763, 7.552, -4.451], [1.273, 7.55, -4.449], [3.763, 2.517, -4.451], [1.273, 5.034, -4.452], [3.763, 0.002, -4.449], [1.273, 0.003, -4.451], [1.273, 2.517, -4.45], [3.763, 5.034, -4.449], [2.518, 7.553, -3.561], [2.518, 0.0, -3.561], [2.518, 2.518, -3.561], [2.518, 5.036, -3.561], [0.0, 7.553, -3.561], [0.0, 0.0, -3.561], [0.0, 2.518, -3.561], [5.036, 5.036, -3.561], [2.518, 8.812, -2.67], [2.518, 1.259, -2.67], [2.518, 3.777, -2.67], [2.518, 6.294, -2.67], [0.0, 8.812, -2.67], [0.0, 1.259, -2.67], [5.036, 3.777, -2.67], [5.036, 6.294, -2.67], [3.777, 6.294, -1.78], [3.777, 8.812, -1.78], [3.777, 1.259, -1.78], [3.777, 3.777, -1.78], [1.259, 6.294, -1.78], [1.259, 8.812, -1.78], [1.259, 1.259, -1.78], [1.259, 3.777, -1.78], [3.777, 7.553, -0.89], [3.777, 10.071, -0.89], [3.777, 2.518, -0.89], [3.777, 5.036, -0.89], [1.259, 7.553, -0.89], [1.259, 10.071, -0.89], [1.259, 2.518, -0.89], [1.259, 5.036, -0.89], [0.0, 5.036, 0.0], [0.0, 7.553, 0.0], [0.0, 0.0, 0.0], [0.0, 2.518, 0.0], [2.518, 5.036, 0.0], [2.518, 7.553, 0.0], [2.518, 0.0, 0.0], [2.518, 2.518, 0.0], [0.0, 6.294, 0.89], [0.0, 8.812, 0.89], [0.0, 1.259, 0.89], [5.036, 3.777, 0.89], [2.518, 6.294, 0.89], [2.518, 8.812, 0.89], [2.518, 1.259, 0.89], [2.518, 3.777, 0.89], [1.259, 3.777, 1.78], [1.259, 6.294, 1.78], [1.259, 8.812, 1.78], [1.259, 1.259, 1.78], [3.777, 3.777, 1.78], [3.777, 6.294, 1.78], [3.777, 8.812, 1.78], [3.777, 1.259, 1.78], [1.259, 5.036, 2.67], [1.259, 7.553, 2.67], [1.259, 0.0, 2.67], [1.259, 2.518, 2.67], [3.777, 5.036, 2.67], [3.777, 7.553, 2.67], [3.777, 0.0, 2.67], [3.777, 2.518, 2.67], [2.518, 2.518, 3.561], [2.518, 5.036, 3.561], [2.518, 7.553, 3.561], [2.518, 0.0, 3.561], [5.036, 2.518, 3.561], [5.036, 5.036, 3.561], [5.036, 7.553, 3.561], [0.0, 0.0, 3.561], [2.519, 6.308, 4.451], [5.036, 3.763, 4.45], [2.516, 3.763, 4.452], [2.518, 8.799, 4.452], [2.512, 1.272, 4.45], [5.036, 6.309, 4.453], [5.03, 8.798, 4.452], [5.034, 1.272, 4.452], [1.257, 3.762, 5.345], [3.774, 8.797, 5.347], [3.777, 3.759, 5.342], [1.256, 8.801, 5.343], [1.257, 1.271, 5.346], [1.26, 6.302, 5.343], [3.776, 6.306, 5.348], [3.772, 1.274, 5.34], [1.253, 5.034, 6.182], [1.26, 0.0, 6.183], [3.772, 5.03, 6.181], [3.777, 0.001, 6.18], [1.259, 2.517, 6.292], [1.261, 7.55, 6.286], [3.777, 2.516, 6.289], [3.779, 7.554, 6.291], [5.037, -0.001, 7.034], [2.513, 5.032, 7.034], [-0.006, 5.032, 7.034], [2.518, -0.0, 7.035], [2.521, 2.516, 7.216], [5.034, 2.517, 7.217], [5.038, 7.55, 7.216], [2.52, 7.554, 7.215], [2.517, 3.866, 8.025], [5.032, 3.866, 8.027], [2.52, 1.168, 8.027], [5.036, 6.202, 8.025], [5.038, 1.168, 8.026], [2.516, 6.204, 8.025], [5.04, 8.901, 8.025], [2.512, 8.902, 8.027], [1.259, 5.841, 8.838], [1.258, 9.26, 8.844], [1.258, 4.219, 8.841], [3.78, 0.808, 8.837], [3.775, 4.227, 8.838], [1.261, 0.809, 8.837], [3.776, 5.848, 8.834], [3.776, 9.255, 8.835], [1.253, 6.285, 9.84], [3.781, 3.794, 9.844], [3.788, 1.247, 9.841], [1.255, 8.828, 9.85], [1.257, 1.242, 9.842], [1.256, 3.783, 9.843], [3.78, 6.281, 9.839], [3.781, 8.827, 9.842], [3.111, 2.087, 12.789], [1.895, 7.122, 12.788], [0.576, -0.01, 13.194], [4.431, 5.026, 13.193], [0.58, 2.642, 13.305], [4.426, 7.678, 13.304], [1.846, 4.372, 14.847], [3.161, 9.407, 14.847], [3.165, 6.645, 15.154], [1.841, 1.609, 15.156], [4.341, 2.376, 15.553], [0.666, 7.412, 15.552], [0.602, 10.088, 16.926], [4.405, 5.053, 16.925], [1.886, 5.745, 17.253], [3.12, 0.709, 17.254], [3.17, 8.083, 17.534], [1.836, 3.048, 17.534], [0.659, 7.421, 18.99], [4.347, 2.386, 18.991], [0.62, 4.698, 19.293], [4.386, 9.733, 19.294], [3.135, 5.442, 19.626], [1.871, 0.406, 19.626], [3.134, 8.113, 21.036], [1.871, 3.078, 21.036], [4.387, 3.822, 21.367], [0.619, 8.858, 21.368], [0.659, 6.135, 21.67], [4.347, 1.099, 21.67], [3.17, 5.474, 23.127], [1.835, 0.438, 23.128], [3.121, 2.776, 23.409], [1.884, 7.812, 23.41], [0.602, 3.469, 23.736], [4.403, 8.505, 23.737]]}}], "notes_on_the_results": {"notes": ["at hole barriers under 0.59 eV the Fermi level is inside r²SCAN's own valence band, whose holes may hold the barrier up"]}, "run_times": ["structure search with the learned potential PET-MAD (232 atoms): 1,958 s on 16 vCPUs (AMD EPYC).", "r²SCAN relaxation in our DFT code (232 atoms): 545 s on 16 vCPUs (Intel Xeon).", "r²SCAN single point in our DFT code (232 atoms): 1,539 s on 16 vCPUs (Intel Xeon)."]}